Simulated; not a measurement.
{"material": "amorphous As₅₀Sb₁₂Sn₈Te₃₀", "nominal_atomic_percent": {"As": 50.0, "Sb": 12.0, "Sn": 8.0, "Te": 30.0}, "how_its_cells_were_made": "A learned potential (a NEP) cooled 6 melts of about 100 atoms (starting temperature 1200 K) at 0.7 K/ps, under 0.3 GPa, and another, PET-MAD, annealed them. VASP, in r²SCAN+rVV10 without spin, then relaxed each glass's atoms and volume at 0 K. The melts were cooled under a load, which was chosen to bring six trial glasses near their measured densities. So fast a quench leaves more disorder than a real glass has, and the composition may really crystallise or unmix.", "cell": "Number 2 of 6. One cell's values scatter about the glass's.", "atoms_in_the_cell": {"As": 50, "Sb": 12, "Sn": 8, "Te": 30}, "structure": {"method": "A learned potential's quench, last relaxed in r²SCAN+rVV10 by our DFT code.", "cubic_cell_side_angstrom": 14.424, "positions_angstrom": {"As": [[11.65, 5.87, 12.23], [11.23, 5.99, 2.82], [7.02, 0.23, 12.94], [12.75, 7.17, 10.43], [13.76, 14.14, 11.83], [13.2, 1.6, 10.31], [3.48, 9.39, 9.64], [5.06, 0.02, 14.4], [4.21, 1.99, 7.38], [2.39, 10.93, 8.06], [13.48, 5.28, 3.62], [0.45, 4.77, 10.66], [3.18, 14.27, 12.78], [8.32, 12.7, 10.37], [14.38, 5.68, 14.37], [3.37, 11.21, 0.6], [5.45, 11.37, 11.95], [13.8, 14.39, 8.51], [1.7, 12.74, 14.06], [5.58, 12.03, 14.33], [10.97, 6.74, 8.74], [12.32, 7.07, 14.35], [2.29, 10.61, 4.18], [6.5, 6.45, 3.67], [6.41, 14.23, 4.42], [12.02, 12.68, 8.87], [13.7, 11.08, 9.72], [6.07, 13.6, 10.94], [8.25, 7.84, 2.56], [0.23, 9.69, 7.87], [10.74, 1.01, 10.49], [4.65, 13.16, 5.82], [13.36, 9.51, 4.17], [13.4, 11.04, 6.17], [5.64, 14.33, 7.76], [7.75, 10.49, 11.39], [13.47, 4.16, 12.61], [5.45, 3.28, 5.67], [6.58, 7.05, 6.04], [7.41, 0.98, 6.4], [11.53, 13.21, 11.26], [0.4, 10.73, 2.56], [11.33, 3.95, 1.34], [13.82, 3.92, 1.58], [3.26, 0.81, 5.4], [4.74, 8.12, 3.09], [4.89, 1.74, 3.78], [14.1, 13.01, 3.32], [7.26, 10.54, 4.71], [6.61, 9.71, 2.44]], "Sb": [[1.07, 12.59, 5.58], [12.0, 9.59, 11.35], [8.95, 8.53, 5.51], [0.97, 7.03, 3.0], [5.98, 8.36, 13.4], [9.56, 13.21, 13.94], [2.29, 7.08, 8.93], [1.5, 12.64, 10.13], [8.82, 2.46, 3.89], [5.17, 9.33, 5.99], [3.43, 5.18, 5.67], [7.8, 12.0, 7.83]], "Sn": [[10.87, 13.05, 3.34], [13.24, 0.87, 14.31], [0.84, 2.14, 4.68], [5.81, 4.8, 1.28], [7.67, 2.8, 12.09], [12.54, 4.22, 6.29], [5.55, 6.22, 11.39], [8.15, 4.76, 8.31]], "Te": [[7.97, 6.65, 0.15], [1.67, 7.74, 5.6], [9.58, 13.95, 6.78], [1.27, 3.75, 7.06], [12.16, 12.65, 0.66], [1.91, 10.72, 12.15], [7.87, 2.72, 1.29], [8.33, 5.91, 11.01], [9.61, 9.82, 7.94], [1.9, 2.09, 13.3], [1.15, 0.2, 1.86], [10.95, 10.08, 3.29], [7.1, 2.33, 9.39], [11.44, 1.9, 3.0], [5.13, 3.87, 12.98], [5.95, 9.33, 8.72], [9.18, 10.4, 13.59], [12.58, 7.13, 6.7], [2.62, 4.63, 2.94], [10.49, 2.17, 12.82], [2.01, 2.62, 10.57], [10.99, 4.08, 8.9], [3.94, 12.28, 2.92], [3.9, 7.45, 0.64], [8.26, 13.28, 2.03], [9.7, 5.02, 4.84], [13.69, 9.2, 13.55], [13.02, 0.81, 6.16], [1.89, 6.68, 11.73], [4.51, 5.38, 8.82]]}}, "density": {"method": "The volume that VASP's r²SCAN+rVV10 gave after the learned potential's quench.", "known_error": "It was about 4% under the measured density in 32 chalcogenide glasses and films.", "g_per_cm3": 5.53}, "thermal_conductivity": {"method": "Calculated by the harmonic theory of Allen and Feldman, in r²SCAN+rVV10 without spin, by our plane-wave PAW DFT code. That relaxed the cell's atoms again at its volume, to 0.003 eV/Å, and found its force constants by perturbation theory, at 300 eV and Γ. They were interpolated to 4×4×4 wavevectors. The long-ranged forces of the Born charges are left out in this cell, where the filled and empty levels at that k-point, which may be a defect's, lie within 0.5 eV, and the levels there are smeared by 0.05 eV. A mode's diffusivity sums its couplings to the others by the heat flux, and we gave that sum's delta function a Gaussian's standard deviation of 0.36 meV, which is four spacings of the lower half of the modes. The modes have Bose–Einstein statistics, and the structure is frozen at every temperature. Anharmonicity, the long free paths of sound waves, any electrons' heat and a film's interfaces are left out.", "known_error": "It usually reads low, and it failed its check on changes. For about 35 chalcogenide glasses and films at room temperature, it gave a median of about 0.75 of the measured value, and 0.6 to 1.15 for eight in ten. Most bulk selenides read about 0.7, as did Ge₂Sb₂Te₅, the best-measured film, while one laboratory's films and two Te-rich glasses mostly read high. It followed the changes among bulk Ge–Ga–Se glasses, but among like tellurides it did worse than assuming none. Other temperatures are unchecked, and many such glasses soften or crystallise below 600 K.", "at_300_k_w_per_m_k": 0.141, "along_x_y_and_z_at_300_k_w_per_m_k": [0.136, 0.139, 0.149], "by_temperature_w_per_m_k": {"100 K": 0.132, "150 K": 0.138, "200 K": 0.14, "250 K": 0.14, "300 K": 0.141, "400 K": 0.142, "500 K": 0.142, "600 K": 0.142}}, "run_times": ["r²SCAN+rVV10 relaxation, perturbation theory and Allen–Feldman sums in our DFT code (100 atoms): 1,024 s on 16 vCPUs (AMD EPYC)."]}